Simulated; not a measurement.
{"defect": "a regular Si atom, as a place where a carrier may trap itself", "place": "1.4 Å into the amorphous SiO₂ from interface 1, the Si face, (0001), of 4H-SiC under SiO₂", "stack": "SiO₂ on the polar faces of 4H-SiC", "series": ["regular sites of one stack as traps, in a stack of SiO₂ on the polar faces of 4H-SiC"], "model": "The clean cell has 282 atoms and is 11.1 × 11.1 Å in the plane. It repeats 15 Å of 4H-SiC and 11 Å of amorphous SiO₂, with no vacuum. In the plane the 4H-SiC has r²SCAN's lattice constant (a = 3.078 Å). The film is one small, fully bonded network of about 2.2 g/cm³, which stands in for the glass. Interface 1 has 11 Si–O bonds to the film, with one C adatom on three Si. Interface 2 has eight C–Si and three C–O bonds to the film. The cell is one of 48 networks that were annealed by switching bonds under a model of springs, with eight H atoms on chosen sorts of site. The learned potential PET-MAD relaxed the lowest, and r²SCAN chose among eight for a low energy, a clean gap, a small field in the channel and a usual density. The cell was aged until 47 anneals and pushes with PET-MAD proposed nothing that r²SCAN put 0.01 eV lower. r²SCAN then relaxed its atoms and its period. A real interface has many local structures, and this is only one.", "method": "Plane-wave PAW DFT in our DFT code, with waves that fade out about a cutoff of 510 eV and end at 561, the one k-point (¼, ¼, ¼) and 0.01 eV of Gaussian smearing. The meta-GGA r²SCAN and the screened hybrid HSE06 each relaxed all the atoms, at a fixed lattice. The learned potential PET-MAD, which knows no charge, relaxed 40 starts near this site and proposed 8 forms. Rough neutral single points, and then the relaxed states' orbitals, suggested which charges could be stable with the Fermi level between about -1.6 and 4.7 eV on HSE06's scale below. No charge past ±4 was tried, nor past ±2 in a cell that differs from the clean one only by an O atom or an added H. r²SCAN relaxed the likeliest forms, and some that were built by rule, with the charge 0 or −1. In each charge that it held, it also relaxed any new form among the lowest two that another learned potential found from those forms and 32 or more distortions. That search had two rounds, whose starts and forms are counted together, repeats included. The second had more and other distortions, and handed up to twice as many forms to r²SCAN. HSE06 relaxed the lowest of them and further starts, with the charge 0 or −1. Each charge's lowest state was then solved again, in every functional, with a free spin and a search for lower electronic states. A charge counts only if it stays at the defect. Its periodic images are removed by this study's own solution of Komsa and Pasquarello's model, with a Gaussian charge and a fitted dipole between layers of calculated permittivity, lined up at the far atoms. As a check, HSE06 relaxed each state again in a cell of twice the area, without that search. A layer's band edges are calculated apart, in the same functional on a k-mesh, and lined up by the potential at its inner atoms. They are the bulk material's, and lack a thin layer's confinement, though a monolayer's are those of the lone sheet. A crystal's have r²SCAN's shift from spin–orbit coupling, which nothing else has, and a glass's lie in the tails of its bands. No energy has vibrations or temperature.", "known_errors": "Against 10 measured levels of dangling bonds at Si and SiC under SiO₂, HSE06 was 0.58 eV off on average (28% of the gap). That failed our check, as it did no better between like cases than predicting no change. On Si its +1/0 levels were on average 0.31 eV too low (28%), and its 0/−1 levels 0.13 eV too high (12%). On SiC those of a C adatom over a second-layer C, which may not be the measured centre, were 2.01 eV too high (62%). On the hollow site, which was tried afterwards, its +1/0 level was 0.43 eV too low (13%), and its 0/−1 level 0.92 eV too high (28%). Against 46 measured levels of main-group defects in bulk crystals, placed in the middle of such stacks' channels, HSE06 gave a value for 43, and was 0.13 eV off on average (7% of the gap). That missed our marks, but beat predicting no change between like cases. Against 24 measured levels of transition metals placed likewise, HSE06 was 0.18 eV off on average (13% of the gap). That passed our check. Against 9 measured levels in insulators, which are less surely assigned, HSE06 gave a value for 7, and was 0.54 eV off on average (8% of the insulator's calculated gap), mostly too low. That missed our marks, but beat predicting no change between like cases. Against 36 measured valence offsets at insulators, HSE06 was 0.73 eV off on average (36% of their size), mostly too low. That missed our marks, but beat predicting no change between like cases. HSE06's isotropic hyperfine couplings were a median of 22% from 9 measured ones. That missed our marks, but beat predicting no change between like cases. This stack's HSE06 barrier for holes from 4H-SiC into amorphous SiO₂, at its (0001) face, is 0.64 eV (23%) under the median of 4 laboratories' measurements, which span 1.1 eV. This stack's HSE06 barrier for electrons from the valence edge of 4H-SiC into amorphous SiO₂, at its (0001) face, is 0.72 eV (12%) under one laboratory's measurement. A 4×4 k-mesh moved r²SCAN's formation energies of seven defects by up to 0.03 eV (about 1%) in a stack on Si that is 12 Å wide, and a Si vacancy's by 0.18 eV (about 5%) in one of 11 Å. The search for forms had one round unless the method says two, and it can miss a lower one, above all in a glass. After one round, a harder search put some charge over 0.1 eV lower in r²SCAN in 18 of 70 random defects, by 0.55 eV on average (19% of those formation energies) and up to 1.3. After two, a third round did so in 8 of 50 others, by 0.47 eV on average (23% of those formation energies) and up to 1.0. A state with fewer than two unpaired electrons had our DFT code's light search for lower electronic states, and its standard one lowered none of 180 such states. In 139 defects, VASP's r²SCAN levels on the same structures differed by 0.02 eV on average (0.8% of the first layer's HSE06 gap).", "notes": ["The clean stack has this site as it stands, so the formation energies are only those of charging or reshaping it.", "None of the other charges that were tried gave HSE06 a deep level in that range. This cell can't show a shallow level.", "The defect may have further levels in its own layer's wider gap, since a charge whose orbital lies in the bands of 4H-SiC can't be kept on it here."], "conventions": "Edges, levels and orbitals count from each functional's own valence edge of 4H-SiC, where that layer comes nearest to the defect. A formation energy has the Fermi level there. Atoms keep their numbers in the clean stack. The near atoms' places count from the defect's centre, with z across the layers. Each is at its periodic image nearest that, so a bond may cross the cell's edge. An IAO charge is an atom's charge in our DFT code's intrinsic atomic orbitals.", "the_site_in_the_clean_stack_in_HSE06": {"atoms": [{"atom": "Si194", "bonds_angstrom": ["O 1.590", "O 1.627", "O 1.631", "O 1.648"], "bond_angles_degrees": [105.3, 105.8, 106.4, 110.5, 111.5, 117.4], "iao_charge": 1.8}]}, "band_edges_eV": {"HSE06": {"4H-SiC": {"valence": 0.0, "conduction": 3.13}, "amorphous SiO₂": {"valence": -2.24, "conduction": 5.23}}, "HISS": {"4H-SiC": {"valence": 0.0, "conduction": 3.67}, "amorphous SiO₂": {"valence": -2.61, "conduction": 5.93}}, "TASK": {"4H-SiC": {"valence": 0.0, "conduction": 2.96}, "amorphous SiO₂": {"valence": -2.08, "conduction": 6.42}}, "r²SCAN": {"4H-SiC": {"valence": 0.0, "conduction": 2.6}, "amorphous SiO₂": {"valence": -1.82, "conduction": 4.54}}, "G₀W₀ from HSE06, in the bulk crystal, on HSE06's scale, with no like correction to the defect's levels": {"known_error": "G₀W₀'s edges aren't shown to be better than the hybrids'. It has no vertex terms or vibrations, its gap of Si is 1.41 eV, or 26% over the 1.12 measured at room temperature, and a start from r²SCAN made seven crystals' gaps 6 to 15% narrower.", "4H-SiC": {"valence": -0.68, "conduction": 3.01}}}, "lowest held charges as the Fermi level rises through the gap of 4H-SiC": {"HSE06": ["0"], "HISS": ["0"], "TASK": ["0"], "r²SCAN": ["0"]}, "charge_states": [{"charge": "0", "formation_energy_eV": {"HSE06": 0.0, "HISS": 0.0, "r²SCAN": 0.0}, "in_HSE06": {"net_spin_moment_mu_B": 0, "atoms": [{"atom": "Si194", "bonds_angstrom": {"O229": 1.589, "O277": 1.627, "O234": 1.631, "O222": 1.648}, "bond_angles_degrees": [105.3, 105.8, 106.4, 110.5, 111.5, 117.3], "iao_charge": 1.8, "iao_charge_in_the_clean_stack": 1.8}], "largest_move_of_a_host_atom_angstrom": {"within 5 Å": 0.0, "beyond": 0.0}, "included_correction_for_periodic_images_eV": 0.0, "near_atoms_angstrom": {"Si194": [0.0, 0.0, 0.0], "O229": [0.26, -0.06, 1.57], "O277": [1.05, -1.06, -0.65], "O234": [0.25, 1.51, -0.56], "O222": [-1.5, -0.44, -0.53], "Si179": [1.11, -1.19, -2.28], "Si180": [0.24, 1.77, -2.19], "Si177": [-1.82, -0.48, -2.16], "Si207": [-0.1, -1.01, 2.81], "C165": [1.53, 0.56, -2.86], "O250": [-2.43, 1.41, 1.74], "C163": [-0.59, -1.73, -2.84], "C164": [-1.47, 1.28, -2.79], "O245": [-1.71, -0.93, 2.92], "O225": [3.28, 1.21, -0.6], "O247": [0.45, -2.52, 2.59], "O253": [-2.85, 2.53, -0.54]}}, "change of HSE06's formation energy in a cell of twice the area, eV": 0.0}], "charges_tried_and_not_held": {"HSE06": {"−1": "an electron lay in the stack's own empty states, wholly or in part"}, "r²SCAN": {"−1": "an electron lay in the stack's own empty states, wholly or in part"}}, "run_times": ["r²SCAN relaxation in our DFT code, 3 runs (282 atoms): 48 to 229 s each on 16 vCPUs (AMD EPYC).", "search of the defect's forms with the learned potential PET-MAD, 2 runs (282 atoms): 163 to 373 s each on 16 vCPUs (AMD EPYC, Intel Xeon).", "r²SCAN single point with a search for lower states in our DFT code, 2 runs (282 atoms): 83 to 100 s each on 16 vCPUs (AMD EPYC).", "r²SCAN rough single points on the proposed forms in our DFT code, 2 runs (282 atoms): 97 to 152 s each on 16 vCPUs (AMD EPYC, AMD EPYC 9755).", "relaxations with a learned potential, and not DFT, 2 runs (282 atoms): 7 to 11 s each on one shared H100.", "r²SCAN relaxation in our DFT code (282 atoms): 11 s on one H100.", "HSE06 relaxation in our DFT code, 3 runs (282 atoms): 189 to 1,344 s each on 16 vCPUs (AMD EPYC).", "HSE06 single point with a search for lower states in our DFT code (282 atoms): 29 s on one H200.", "HSE06 single point with a search for lower states in our DFT code (282 atoms): 32 s on one H100.", "HISS single point with a search for lower states in our DFT code, 2 runs (282 atoms): 53 s each on one H200.", "TASK single point with a search for lower states in our DFT code, 2 runs (282 atoms): 84 to 92 s each on 16 vCPUs (AMD EPYC).", "HSE06 relaxation in our DFT code, 2 runs (564 atoms): 31 to 32 s each on one H200."]}